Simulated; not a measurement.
{"formula": "BaBiSb", "space_group": "Cmcm", "property": "relaxed structure and formation energy", "method": {"name": "r²SCAN+rVV10", "program": "our DFT code"}, "notes": ["A learned potential took the relaxation's first steps, and DFT finished it. No distortion of lower symmetry was looked for, except any that an order of spins or orbitals brings, so the crystal may be unstable against one.", "The values with spin–orbit coupling rest on a further run, with no atom moved. All the others leave it out. In our tests on six compounds, our DFT code and VASP differed by 0.01 eV per atom on average in the coupling's effect on the formation energy.", "The hull is built from a list of measured and predicted phases of these elements, in the same method. Most of those were relaxed by a learned potential and then loosely by DFT, which in a few left the potential's cell as it was.", "Without spin–orbit coupling, which lowers free atoms of Tl, Pb, Bi and Po, the cohesive energy is too high.", "The states at the Fermi level are averaged over about 0.1 eV.", "The formation energy is relative to bcc Ba, rhombohedral Bi and rhombohedral Sb."], "values": {"formation_energy_eV_per_atom": -0.838, "energy_above_hull_meV_per_atom": 27, "cohesive_energy_eV_per_atom": 3.36, "band_gap_eV": 0.0, "states_at_fermi_level_per_eV_per_atom": 0.26, "unenhanced_sommerfeld_coefficient_mJ_per_K2_per_mol_of_atoms": 0.6, "density_g_per_cm3": 7.23, "volume_Å3_per_atom": 35.84, "magnetic_order": "none", "formation_energy_with_spin_orbit_eV_per_atom": -0.849, "band_gap_with_spin_orbit_eV": 0.0, "states_at_fermi_level_with_spin_orbit_per_eV_per_atom": 0.39, "dimensions_of_bonding": 3, "is_polar": false, "nearest_neighbours_Å": {"Sb–Sb": 2.92, "Bi–Bi": 3.37, "Ba–Sb": 3.52}, "neighbours": {"Ba": "6 Sb (4 at 3.52 and 2 at 3.87 Å) and 4 Bi (2 at 3.64 and 2 at 3.69 Å)", "Bi": "4 Bi at 3.37 Å and 4 Ba (2 at 3.64 and 2 at 3.69 Å)", "Sb": "2 Sb at 2.92 Å (100° apart) and 6 Ba (4 at 3.52 and 2 at 3.87 Å)"}, "lowest_mixture_of_other_formulas": [{"formula": "BaBi2", "space_group": "P2_1/m", "share_of_atoms": 0.5, "formation_energy_eV_per_atom": -0.817, "structure_is_by_analogy": true}, {"formula": "BaSb2", "space_group": "P2_1/m", "share_of_atoms": 0.5, "formation_energy_eV_per_atom": -0.903, "structure_is_from": "the Materials Project"}], "energy_above_that_mixture_meV_per_atom": 22}, "structure": {"cell": {"a": 5.001, "b": 19.223, "c": 4.475}, "sites": [["Ba", "4c", 0, 0.1046, 0.25], ["Bi", "4c", 0, 0.7425, 0.25], ["Sb", "4c", 0, 0.4512, 0.25]], "relaxed_in": "r²SCAN+rVV10", "before_relaxation": {"source": "a calculated one from the Alexandria database", "space_group": "Cmcm", "cell": {"a": 5.085, "b": 19.309, "c": 4.523}, "sites": [["Ba", "4c", 0, 0.1035, 0.25], ["Bi", "4c", 0, 0.7427, 0.25], ["Sb", "4c", 0, 0.4502, 0.25]]}}, "notes_on_the_results": {"notes": ["The crystal lies 27 meV per atom above another structure of this formula, one built by analogy with a form of PuBiSb, in space group P2_1/m. That structure has a formation energy of −0.864 eV per atom and 36.3 Å³ per atom, and is listed with 6 atoms in its primitive cell. On its own mesh of k-points, that structure's gap is zero in r²SCAN+rVV10.", "The relaxed crystal is itself among the listed phases, one from Alexandria.", "No moments survive from a start with parallel spins.", "Its electrons could fill whole bands, but these overlap the next by at least 0.87 eV."], "on_the_method": {"known_error": "On compounds with a large volume per atom in our tests, it missed measured formation enthalpies by 0.06 eV per atom and volumes by 1.7% on average. Its competing phases and elements may have used any of our builds. Put on one zero, their energies agreed within 0.13 meV per atom in nine of ten, but about one magnetic run in fifty ended in another state."}}, "run_times": {"relaxation_and_ground_state": ["The learned potential PET-MAD, first guess at the structure, which DFT may not use (6 atoms): 14 s on 4 vCPUs (Intel Xeon).", "Our DFT code, r²SCAN+rVV10 single point, 3 runs (6 atoms): from 10 s (168 k-points, light settings) to 22 s (48 k-points, spin-polarised) on 4 vCPUs, summing to 51 s.", "Our DFT code, r²SCAN+rVV10 relaxation, 2 runs (6 atoms): 17 s (432 k-points, 8 steps) and 18 s (160 k-points, 10 steps) on 16 vCPUs (AMD EPYC).", "Our DFT code, r²SCAN+rVV10 single point with band energies (6 atoms, 192 k-points, bands at 194 k-points): 10 s on 16 vCPUs (AMD EPYC).", "Our DFT code, r²SCAN+rVV10 single point with density of states (6 atoms, 100 k-points, 800-point k-mesh for the density of states): 6 s on 16 vCPUs (AMD EPYC).", "Our DFT code, r²SCAN+rVV10+SOC single point with density of states (6 atoms, 100 k-points, 800-point k-mesh for the density of states): 16 s on 16 vCPUs (AMD EPYC).", "Together these used 22 vCPU-minutes."]}}